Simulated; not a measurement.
{"series": "The ions of LaCp₃₋ₙ(SH)ₙ, in the gas", "what_changes": "the number of Cp ligands that SH replaces, n", "about": "These values are gathered from the members' own records, and the series may have further members that aren't given here. A pair of members is compared in the methods that have both. The methods disagree on it if two put it in opposite orders, each by more than any stated margin, and it's otherwise too close to tell if one is within that margin. Signs are counted likewise. A percentage is null where the mean size is within the margin. Agreement between methods doesn't show that they're right.", "quantities": [{"quantity": "the vertical ionisation energy, in eV", "methods_and_checks": ["Single points in PySCF, in a triple-zeta basis with diffuse functions (quadruple zeta for CCSD(T)), on ωB97X-D3(BJ) structures, with a shared spin–orbit shift and, unless the value is vertical, zero-point energy. A member may never have been made. The check that follows covers only the members that are marked as within it. On 24 measured vertical ionisation energies of transition metals' compounds (d⁰ and d¹⁰ halides and oxides, metallocenes and two carbonyls), ωB97M-V is off by a mean of 0.22 eV (2.3%), which passes the limit of 5% that was set beforehand, as do its trends."], "members": [{"member": "LaCp3", "note": "ωB97M-V lies 0.35 eV outside the other functionals' range for this value, so the main value is unsure. In smaller compounds of transition metals where it did so, CCSD(T) usually lay towards the others.", "ωB97M-V": 7.68, "PBE0-D3(BJ)": 7.24, "r²SCAN-D4": 7.07, "B2GP-PLYP-D3(BJ)": 7.33}, {"member": "LaCp2(SH)", "ωB97M-V": 8.49, "PBE0-D3(BJ)": 8.0, "r²SCAN-D4": 7.76, "B2GP-PLYP-D3(BJ)": 8.39}, {"member": "La(SH)3", "ωB97M-V": 9.54, "PBE0-D3(BJ)": 8.93, "r²SCAN-D4": 8.67, "B2GP-PLYP-D3(BJ)": 9.21, "CCSD(T)": 9.47}], "agreement": {"margin": 0.05, "all methods": {"on_each_member's_sign": {"agree": 3, "disagree": 0}, "on_each_pair's_order": {"agree": 3, "disagree": 0}}, "PBE0-D3(BJ) against ωB97M-V": {"on_each_member's_sign": {"agree": 3, "disagree": 0}, "on_each_pair's_order": {"agree": 3, "disagree": 0}, "mean_difference": -0.513, "mean_absolute_difference_as_percent_of_the_mean_size": 6.0, "mean_absolute_difference_in_changes_between_members_as_percent_of_their_mean_size": 9.1}, "r²SCAN-D4 against ωB97M-V": {"on_each_member's_sign": {"agree": 3, "disagree": 0}, "on_each_pair's_order": {"agree": 3, "disagree": 0}, "mean_difference": -0.737, "mean_absolute_difference_as_percent_of_the_mean_size": 8.6, "mean_absolute_difference_in_changes_between_members_as_percent_of_their_mean_size": 14.0}, "B2GP-PLYP-D3(BJ) against ωB97M-V": {"on_each_member's_sign": {"agree": 3, "disagree": 0}, "on_each_pair's_order": {"agree": 3, "disagree": 0}, "mean_difference": -0.26, "mean_absolute_difference_as_percent_of_the_mean_size": 3.0, "mean_absolute_difference_in_changes_between_members_as_percent_of_their_mean_size": 13.4}}}, {"quantity": "the adiabatic ionisation energy, in eV", "methods_and_checks": ["Single points in PySCF, in a triple-zeta basis with diffuse functions (quadruple zeta for CCSD(T)), on ωB97X-D3(BJ) structures, with a shared spin–orbit shift and, unless the value is vertical, zero-point energy. A member may never have been made. Each ion has the lowest form that any start reached. Other isomers weren't searched for, and may lie lower. The check that follows covers only the members that are marked as within it. On 23 measured adiabatic ionisation energies of transition metals' compounds (small oxides, carbonyls, Cp compounds and three monofluorides), ωB97M-V is off by a mean of 0.22 eV (2.9%), which passes the limit of 5% that was set beforehand, as do its trends."], "members": [{"member": "LaCp3", "ωB97M-V": 7.48, "PBE0-D3(BJ)": 7.2, "r²SCAN-D4": 7.06, "B2GP-PLYP-D3(BJ)": 7.4}, {"member": "LaCp2(SH)", "ωB97M-V": 7.81, "PBE0-D3(BJ)": 7.55, "r²SCAN-D4": 7.5, "B2GP-PLYP-D3(BJ)": 7.68}, {"member": "La(SH)3", "ωB97M-V": 8.41, "PBE0-D3(BJ)": 8.21, "r²SCAN-D4": 8.16, "B2GP-PLYP-D3(BJ)": 8.32, "CCSD(T)": 8.46}], "agreement": {"margin": 0.05, "all methods": {"on_each_member's_sign": {"agree": 3, "disagree": 0}, "on_each_pair's_order": {"agree": 3, "disagree": 0}}, "PBE0-D3(BJ) against ωB97M-V": {"on_each_member's_sign": {"agree": 3, "disagree": 0}, "on_each_pair's_order": {"agree": 3, "disagree": 0}, "mean_difference": -0.247, "mean_absolute_difference_as_percent_of_the_mean_size": 3.1, "mean_absolute_difference_in_changes_between_members_as_percent_of_their_mean_size": 8.6}, "r²SCAN-D4 against ωB97M-V": {"on_each_member's_sign": {"agree": 3, "disagree": 0}, "on_each_pair's_order": {"agree": 3, "disagree": 0}, "mean_difference": -0.327, "mean_absolute_difference_as_percent_of_the_mean_size": 4.1, "mean_absolute_difference_in_changes_between_members_as_percent_of_their_mean_size": 18.3}, "B2GP-PLYP-D3(BJ) against ωB97M-V": {"on_each_member's_sign": {"agree": 3, "disagree": 0}, "on_each_pair's_order": {"agree": 3, "disagree": 0}, "mean_difference": -0.1, "mean_absolute_difference_as_percent_of_the_mean_size": 1.3, "mean_absolute_difference_in_changes_between_members_as_percent_of_their_mean_size": 5.4}}}, {"quantity": "the adiabatic electron affinity, in eV", "methods_and_checks": ["Single points in PySCF, in a triple-zeta basis with diffuse functions (quadruple zeta for CCSD(T)), on ωB97X-D3(BJ) structures, with a shared spin–orbit shift and, unless the value is vertical, zero-point energy. A member may never have been made. Each ion has the lowest form that any start reached. Other isomers weren't searched for, and may lie lower. The check that follows covers only the members that are marked as within it. On 36 measured adiabatic electron affinities of transition metals' compounds (mostly oxides and carbonyls, with only two halides), ωB97M-V is off by a mean of 0.20 eV (9.8%), which passes the limit of 12% that was set beforehand, as do its trends."], "members": [{"member": "LaCp3", "ωB97M-V": 0.37, "PBE0-D3(BJ)": 0.49, "r²SCAN-D4": 0.62, "B2GP-PLYP-D3(BJ)": 0.49}, {"member": "LaCp2(SH)", "ωB97M-V": 0.51, "PBE0-D3(BJ)": 0.63, "r²SCAN-D4": 0.71, "B2GP-PLYP-D3(BJ)": 0.6}, {"member": "La(SH)3", "ωB97M-V": 1.21, "PBE0-D3(BJ)": 1.29, "r²SCAN-D4": 1.34, "B2GP-PLYP-D3(BJ)": 1.3, "CCSD(T)": 1.37}], "agreement": {"margin": 0.05, "all methods": {"on_each_member's_sign": {"agree": 3, "disagree": 0}, "on_each_pair's_order": {"agree": 3, "disagree": 0}}, "PBE0-D3(BJ) against ωB97M-V": {"on_each_member's_sign": {"agree": 3, "disagree": 0}, "on_each_pair's_order": {"agree": 3, "disagree": 0}, "mean_difference": 0.107, "mean_absolute_difference_as_percent_of_the_mean_size": 15.3, "mean_absolute_difference_in_changes_between_members_as_percent_of_their_mean_size": 4.8}, "r²SCAN-D4 against ωB97M-V": {"on_each_member's_sign": {"agree": 3, "disagree": 0}, "on_each_pair's_order": {"agree": 3, "disagree": 0}, "mean_difference": 0.193, "mean_absolute_difference_as_percent_of_the_mean_size": 27.8, "mean_absolute_difference_in_changes_between_members_as_percent_of_their_mean_size": 14.3}, "B2GP-PLYP-D3(BJ) against ωB97M-V": {"on_each_member's_sign": {"agree": 3, "disagree": 0}, "on_each_pair's_order": {"agree": 3, "disagree": 0}, "mean_difference": 0.1, "mean_absolute_difference_as_percent_of_the_mean_size": 14.4, "mean_absolute_difference_in_changes_between_members_as_percent_of_their_mean_size": 3.6}}}, {"quantity": "the peak of the total cross section for ionisation by electrons, in Å²", "methods_and_checks": ["The binary-encounter-Bethe (BEB) model, on PySCF's Hartree–Fock orbitals with its threshold moved to DFT's ionisation energy, or on G₀W₀'s levels from ωB97X-D3(BJ). Both have core potentials beyond Ne. On 1 measured peak cross section of a transition metal's compound, BEB on Hartree–Fock's levels is off by 0.30 Å² (2.0%), but that is too few to judge."], "members": [{"member": "LaCp3", "BEB on Hartree–Fock's levels": 37.7, "BEB on G₀W₀'s levels": 43.1}, {"member": "LaCp2(SH)", "BEB on Hartree–Fock's levels": 30.8, "BEB on G₀W₀'s levels": 34.8}, {"member": "La(SH)3", "BEB on Hartree–Fock's levels": 17.4, "BEB on G₀W₀'s levels": 19.4}], "agreement": {"BEB on G₀W₀'s levels against BEB on Hartree–Fock's levels": {"on_each_member's_sign": {"agree": 3, "disagree": 0}, "on_each_pair's_order": {"agree": 3, "disagree": 0}, "mean_difference": 3.8, "mean_absolute_difference_as_percent_of_the_mean_size": 13.3, "mean_absolute_difference_in_changes_between_members_as_percent_of_their_mean_size": 16.7}}}, {"quantity": "the mean static electronic polarisability, in Å³", "methods_and_checks": ["ωB97M-V without its VV10 term, in PySCF, with all electrons in x2c-TZVPPall and diffuse functions. The polarisability is the electronic part alone, from the dipole in small static fields. The check that follows covers only the members that are marked as within it. On 16 measured polarisabilities (of hydrides, halides, three metallocenes and OsO4), ωB97M-V is off by a mean of 0.31 Å³ (3.6%), which passes the limit of 6% that was set beforehand, as do its trends."], "members": [{"member": "LaCp3", "ωB97M-V": 29.3}, {"member": "LaCp2(SH)", "ωB97M-V": 25.6}, {"member": "La(SH)3", "ωB97M-V": 17.8}]}]}